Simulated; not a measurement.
{"defect": "interstitial H", "place": "2.0 Å into the amorphous ZrO₂ from interface 3, the second interface of SiO₂ with ZrO₂", "stack": "ZrO₂/SiO₂ on Si(001)", "series": ["interstitial H in a stack of ZrO₂/SiO₂ on Si(001), by its depth at interface 3, the second interface of SiO₂ with ZrO₂"], "model": "The clean cell has 289 atoms and is 10.9 × 10.9 Å in the plane. It repeats 16 Å of Si, 6 Å of amorphous SiO₂, 10 Å of amorphous ZrO₂ and 6 Å of amorphous SiO₂, with no vacuum. The cell is a periodic stack of 16 Å of Si(001), at its own r²SCAN lattice in the plane, and 10 Å of amorphous ZrO₂, of about 5.5 g/cm³, with 6 Å of amorphous SiO₂ between them on each side. The channel's two faces have 24 Si–O and 4 Si–H bonds, and 2 Si–Si between their own atoms. The film has just enough oxygen to close every shell. The learned potentials NEP89 and PET-MAD melted the film and cooled it over about 160 ps, with restraints that kept the faces' chosen bonds, the layers and a small dipole, and kept it from crystallising. It was chosen from several such quenches for a clean gap and a weak field in the channel, in r²SCAN, as HfO₂/SiO₂ on Si(001), whose elements were then changed. r²SCAN made and undid 12 defects in it, to let it settle, and relaxed its atoms and its period. A real interface has many local structures, and this is only one model.", "method": "Plane-wave PAW DFT in our DFT code, with waves that fade out about a cutoff of 510 eV and end at 561, the one k-point (¼, ¼, ¼) and 0.01 eV of Gaussian smearing. The meta-GGA r²SCAN and the screened hybrid HSE06 each relaxed all the atoms, at a fixed lattice. The learned potential PET-MAD, which knows no charge, relaxed 74 starts near this site and proposed 23 forms. Rough neutral single points, and then the relaxed states' orbitals, suggested which charges could be stable with the Fermi level between about -1.6 and 1.8 eV on HSE06's scale below. No charge past ±4 was tried, nor past ±2 in a cell that differs from the clean one only by an O atom or an added H. r²SCAN relaxed the likeliest forms, and some that were built by rule, with the charge +1, 0 or −1. In each charge that it held, it also relaxed any new form among the lowest two that another learned potential found from those forms and 32 or more distortions. That search had two rounds, whose starts and forms are counted together, repeats included. The second had more and other distortions, and handed up to twice as many forms to r²SCAN. HSE06 relaxed the lowest of them and further starts, with the charge +1 or −1. Each charge's lowest state was then solved again, in every functional, with a free spin and a search for lower electronic states. A charge counts only if it stays at the defect. Its periodic images are removed by this study's own solution of Komsa and Pasquarello's model, with a Gaussian charge and a fitted dipole between layers of calculated permittivity, lined up at the far atoms. As a check, HSE06 relaxed each state again in a cell of twice the area, without that search. A layer's band edges are calculated apart, in the same functional on a k-mesh, and lined up by the potential at its inner atoms. They are the bulk material's, and lack a thin layer's confinement, though a monolayer's are those of the lone sheet. A crystal's have r²SCAN's shift from spin–orbit coupling, which nothing else has, and a glass's lie in the tails of its bands. No energy has vibrations or temperature.", "known_errors": "Against 10 measured levels of dangling bonds at Si and SiC under SiO₂, HSE06 was 0.58 eV off on average (28% of the gap). That failed our check, as it did no better between like cases than predicting no change. On Si its +1/0 levels were on average 0.31 eV too low (28%), and its 0/−1 levels 0.13 eV too high (12%). On SiC those of a C adatom over a second-layer C, which may not be the measured centre, were 2.01 eV too high (62%). Against 46 measured levels of main-group defects in bulk crystals, placed in the middle of such stacks' channels, HSE06 gave a value for 43, and was 0.13 eV off on average (7% of the gap). That missed our marks, but beat predicting no change between like cases. Against 24 measured levels of transition metals placed likewise, HSE06 was 0.18 eV off on average (13% of the gap). That passed our check. Against 9 measured levels in insulators, which are less surely assigned, HSE06 gave a value for 7, and was 0.54 eV off on average (8% of the insulator's calculated gap), mostly too low. That missed our marks, but beat predicting no change between like cases. Against 36 measured valence offsets at insulators, HSE06 was 0.73 eV off on average (36% of their size), mostly too low. That missed our marks, but beat predicting no change between like cases. HSE06's isotropic hyperfine couplings were a median of 22% from 9 measured ones. That missed our marks, but beat predicting no change between like cases. This stack's HSE06 barrier for holes from Si into amorphous SiO₂, as a mean over its interfaces, is 0.61 eV (14%) under the median of 4 laboratories' measurements. This stack's HSE06 barrier for electrons from the valence edge of Si into amorphous SiO₂, as a mean over its interfaces, is 0.63 eV (15%) under the median of 2 laboratories' measurements. A 4×4 k-mesh moved r²SCAN's formation energies of seven defects by up to 0.03 eV (about 1%) in a stack on Si that is 12 Å wide, and a Si vacancy's by 0.18 eV (about 5%) in one of 11 Å. The search for forms had one round unless the method says two, and it can miss a lower one, above all in a glass. After one round, a harder search put some charge over 0.1 eV lower in r²SCAN in 18 of 70 random defects, by 0.55 eV on average (19% of those formation energies) and up to 1.3. After two, a third round did so in 8 of 50 others, by 0.47 eV on average (23% of those formation energies) and up to 1.0. A state with fewer than two unpaired electrons had our DFT code's light search for lower electronic states, and its standard one lowered none of 180 such states. In 139 defects, VASP's r²SCAN levels on the same structures differed by 0.02 eV on average (0.8% of the first layer's HSE06 gap).", "notes": ["In a cell of twice the area, charge −1 relaxed to other bonds, which is part of its change there.", "The defect may have further levels in its own layer's wider gap, since a charge whose orbital lies in the bands of Si can't be kept on it here.", "In charge −1 it lies 3.3 Å into the amorphous ZrO₂ from interface 3, the second interface of SiO₂ with ZrO₂."], "conventions": "Edges, levels and orbitals count from each functional's own valence edge of Si, where that layer comes nearest to the defect. A formation energy has the Fermi level there, and exchanges atoms with H₂ molecules. Atoms keep their numbers in the clean stack. The near atoms' places count from the defect's centre, with z across the layers. Each is at its periodic image nearest that, so a bond may cross the cell's edge. An IAO charge is an atom's charge in our DFT code's intrinsic atomic orbitals. A distortion includes any shift of whole layers against each other, which so small a cell can exaggerate.", "band_edges_eV": {"HSE06": {"Si": {"valence": 0.0, "conduction": 1.13}, "amorphous ZrO₂": {"valence": -3.26, "conduction": 1.8}, "amorphous SiO₂": {"valence": -3.85, "conduction": 3.62}}, "HISS": {"Si": {"valence": 0.0, "conduction": 1.41}, "amorphous ZrO₂": {"valence": -3.68, "conduction": 2.18}, "amorphous SiO₂": {"valence": -4.37, "conduction": 4.17}}, "TASK": {"Si": {"valence": 0.0, "conduction": 1.0}, "amorphous ZrO₂": {"valence": -3.03, "conduction": 1.65}, "amorphous SiO₂": {"valence": -3.62, "conduction": 4.88}}, "r²SCAN": {"Si": {"valence": 0.0, "conduction": 0.76}, "amorphous ZrO₂": {"valence": -2.8, "conduction": 1.19}, "amorphous SiO₂": {"valence": -3.26, "conduction": 3.1}}, "G₀W₀ from HSE06, in the bulk crystal, on HSE06's scale, with no like correction to the defect's levels": {"known_error": "G₀W₀'s edges aren't shown to be better than the hybrids'. It has no vertex terms or vibrations, its gap of Si is 1.41 eV, or 26% over the 1.12 measured at room temperature, and a start from r²SCAN made seven crystals' gaps 6 to 15% narrower.", "Si": {"valence": -0.55, "conduction": 0.86}}}, "lowest held charges as the Fermi level rises through the gap of Si": {"HSE06": ["+1", "−1"], "HISS": ["+1", "−1"], "TASK": ["+1", "−1"], "r²SCAN": ["+1", "−1"]}, "charge_transition_levels": [{"charges": "+1/−1", "eV": {"HSE06": 0.49, "HISS": 0.65, "TASK": 0.09, "r²SCAN": 0.14}, "against Si": {"in the gap": ["HSE06", "HISS", "TASK", "r²SCAN"]}, "in_HSE06": {"both_charges_can_be_the_lowest": true, "mass_weighted_distortion_angstrom_root_u": 10.3, "note": "The two charges differ in their bonds, so the distortion and any relaxation energy include that rebonding, which may have a barrier.", "from the edges of Si, eV": {"over_valence": 0.49, "under_conduction": 0.64}, "from the edges of amorphous ZrO₂, eV": {"over_valence": 3.75, "under_conduction": 1.31}, "from the edges of amorphous SiO₂, eV": {"over_valence": 4.34, "under_conduction": 3.14}, "eV in a cell of twice the area": 0.44}}], "charge_states": [{"charge": "+1", "formation_energy_eV": {"HSE06": -0.13, "HISS": -0.3, "r²SCAN": 0.19}, "in_HSE06": {"net_spin_moment_mu_B": 0, "atoms": [{"atom": "H290", "bonds_angstrom": {"O226": 0.996}, "iao_charge": 0.36}], "new_bonds_angstrom": {"O226–H290": 1.0}, "largest_move_of_a_host_atom_angstrom": {"within 5 Å": 0.39, "beyond": 0.16}, "included_correction_for_periodic_images_eV": -0.12, "near_atoms_angstrom": {"H290": [0.0, 0.0, 0.0], "O226": [0.83, -0.54, 0.12], "O248": [-1.42, 0.93, -0.12], "O124": [0.21, 0.97, -2.21], "Zr136": [1.69, -0.46, -1.86], "O184": [0.69, 1.32, 2.14], "Zr278": [0.82, -0.7, 2.39], "O191": [-0.63, -2.23, 1.56], "O186": [-1.38, -0.09, 2.45], "O167": [0.5, -2.15, -1.87], "Zr287": [-0.88, 2.59, -1.25], "Zr202": [0.52, -2.99, -0.01], "Zr150": [-2.66, -0.07, -1.47], "Si222": [-2.02, -1.43, 1.83], "Zr170": [-1.47, 1.98, 2.01], "O178": [-3.04, -1.3, 0.59], "O235": [1.88, -2.34, 1.66]}}, "change of HSE06's formation energy in a cell of twice the area, eV": 0.03, "higher_forms_without_the_electronic_search": {"HSE06": [{"eV_higher": 0.15, "net_spin_moment_mu_B": 0, "new_bonds_angstrom": {"O226–H290": 0.98}, "broken_bonds_angstrom": {"Zr202–O226": 3.25}}], "r²SCAN": [{"eV_higher": 0.04, "net_spin_moment_mu_B": 0, "new_bonds_angstrom": {"O248–H290": 1.0}}, {"eV_higher": 0.11, "net_spin_moment_mu_B": 0, "new_bonds_angstrom": {"O226–H290": 0.97}}, {"eV_higher": 0.15, "net_spin_moment_mu_B": 0, "new_bonds_angstrom": {"O226–H290": 0.98}, "broken_bonds_angstrom": {"Zr202–O226": 3.24}}, {"eV_higher": 0.94, "net_spin_moment_mu_B": 0, "new_bonds_angstrom": {"O124–H290": 1.01, "Zr287–H290": 2.27}}]}}, {"charge": "−1", "formation_energy_eV": {"HSE06": 0.84, "HISS": 1.01, "r²SCAN": 0.48}, "in_HSE06": {"net_spin_moment_mu_B": 0, "atoms": [{"atom": "H290", "bonds_angstrom": {"Zr136": 1.992, "Zr204": 2.113}, "bond_angles_degrees": [114.4], "iao_charge": -0.36}, {"atom": "Zr136", "bonds_angstrom": {"H290": 1.992, "O226": 1.993, "O124": 2.086, "O238": 2.099, "O288": 2.106, "O167": 2.119}, "iao_charge": 1.51, "iao_charge_in_the_clean_stack": 1.61}, {"atom": "O165", "bonds_angstrom": {"Zr148": 2.028, "Zr168": 2.18, "Zr274": 2.228}, "bond_angles_degrees": [109.1, 110.7, 114.6], "iao_charge": -0.81, "iao_charge_in_the_clean_stack": -0.82}], "new_bonds_angstrom": {"O124–Zr150": 2.61, "Zr136–H290": 1.99, "O165–Zr274": 2.23, "Zr204–H290": 2.11}, "broken_bonds_angstrom": {"Zr136–O165": 3.2}, "largest_move_of_a_host_atom_angstrom": {"within 5 Å": 0.72, "beyond": 0.34}, "localised_orbitals": [{"eV": -2.73, "spin": "both", "filling": 1.0, "share_on_the_near_atoms": 0.81, "largest_shares": {"H290": 0.42, "O219": 0.08, "O124": 0.08}}], "included_correction_for_periodic_images_eV": -0.17, "near_atoms_angstrom": {"O226": [1.16, -0.77, 0.17], "O248": [-1.56, 1.08, -0.08], "Zr136": [1.52, -0.18, -1.7], "O124": [-0.2, 0.82, -2.31], "Zr278": [0.79, -0.69, 2.27], "O184": [0.67, 1.34, 2.09], "O191": [-0.65, -2.19, 1.47], "O186": [-1.4, -0.07, 2.42], "H290": [1.85, 1.74, -1.31], "O167": [0.6, -2.08, -1.92], "Zr202": [0.65, -2.9, -0.03], "Zr150": [-2.56, -0.01, -1.56], "Si222": [-2.03, -1.4, 1.79], "Zr287": [-0.92, 2.65, -1.23], "Zr170": [-1.5, 1.99, 1.93], "O178": [-3.07, -1.28, 0.58], "O235": [1.79, -2.48, 1.87], "O288": [3.57, 0.18, -1.35], "O238": [1.99, 0.21, -3.71], "Zr204": [3.86, 2.22, -0.88], "O165": [3.36, -2.74, -2.23], "Zr168": [4.78, -1.1, -2.44], "Zr148": [3.96, -4.22, -0.97], "Zr274": [2.88, -3.63, -4.22]}}, "change of HSE06's formation energy in a cell of twice the area, eV": -0.06, "higher_forms_without_the_electronic_search": {"r²SCAN": [{"eV_higher": 0.22, "net_spin_moment_mu_B": 0, "new_bonds_angstrom": {"O124–Zr150": 2.33, "Zr136–H290": 2.2, "O137–Zr283": 2.21, "Zr287–H290": 2.36}, "broken_bonds_angstrom": {"O137–Zr148": 3.1, "O173–Zr208": 2.95, "Zr174–O279": 2.86}}, {"eV_higher": 0.77, "net_spin_moment_mu_B": 0, "new_bonds_angstrom": {"Zr136–H290": 2.12, "Zr150–H290": 2.02, "O165–Zr274": 2.24}, "broken_bonds_angstrom": {"Zr136–O165": 3.17}}, {"eV_higher": 1.1, "net_spin_moment_mu_B": 0, "new_bonds_angstrom": {"O124–Zr150": 2.68, "Zr150–H290": 1.94, "Zr202–H290": 2.34}}, {"eV_higher": 1.13, "net_spin_moment_mu_B": 0, "new_bonds_angstrom": {"Zr150–H290": 2.1, "Si222–H290": 1.7}}]}}], "charges_tried_and_not_held": {"r²SCAN": {"0": "a hole lay in the stack's own filled states, wholly or in part"}}, "agreement_of_the_functionals": {"formation_energies_of_one_sign": "1 of 2"}, "run_times": ["r²SCAN relaxation in our DFT code, 21 runs (289 to 290 atoms): 106 to 2,683 s each on 16 vCPUs (AMD EPYC, AMD EPYC 9755, Intel Xeon).", "search of the defect's forms with the learned potential PET-MAD, 2 runs (290 atoms): 423 to 511 s each on 16 vCPUs (AMD EPYC).", "r²SCAN single point with a search for lower states in our DFT code, 3 runs (289 to 290 atoms): 264 to 922 s each on 16 vCPUs (AMD EPYC, Intel Xeon).", "r²SCAN rough single points on the proposed forms in our DFT code, 6 runs (290 atoms): 140 to 237 s each on 16 vCPUs (AMD EPYC, AMD EPYC 9755, Intel Xeon).", "relaxations with a learned potential, and not DFT, 4 runs (290 atoms): 9 to 19 s each on one shared H100.", "HSE06 relaxation in our DFT code, 4 runs (289 to 290 atoms): 395 to 575 s each on 32 vCPUs (AMD EPYC, AMD EPYC 9755, Intel Xeon).", "HSE06 single point with a search for lower states in our DFT code, 3 runs (289 to 290 atoms): 1,065 to 4,102 s each on 32 vCPUs (AMD EPYC, Intel Xeon).", "HISS single point with a search for lower states in our DFT code, 2 runs (290 atoms): 78 s each on one H100.", "HISS single point with a search for lower states in our DFT code (289 atoms): 1,199 s on 32 vCPUs (AMD EPYC).", "TASK single point with a search for lower states in our DFT code, 2 runs (290 atoms): 18 s each on one H100.", "TASK single point with a search for lower states in our DFT code (289 atoms): 371 s on 16 vCPUs (AMD EPYC).", "r²SCAN relaxation in our DFT code (289 atoms): 18 s on one H100.", "HSE06 relaxation in our DFT code, 3 runs (578 to 579 atoms): 58 to 137 s each on one H100."]}